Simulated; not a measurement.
{"formula": "SrCaSeS", "space_group": "R3m", "property": "effective masses", "method": {"name": "r²SCAN+rVV10 without spin–orbit coupling or phonons, as the bare bands' conductivity masses, averaged over each edge's carriers at 300 K", "program": "The DFT code and BoltzTraP2 26.3.1", "known_error": "In our tests against HSE06 with spin–orbit coupling, r²SCAN's mean masses were 8% off for the electrons of 12 semiconductors and 13% off for the holes of nine, which were mostly too light."}, "notes": ["A carrier's mass is the harmonic mean over directions.", "The distance to the next band is the least at one k-point, among the states within 0.1 eV of the edge.", "Spin–orbit coupling splits a degenerate valence top, and can make the holes' density-of-states mass lighter.", "Coordinates of k are in the reciprocal axes of the conventional cell.", "The remaining notes are on the crystal's structure and ground state.", "The gap in r²SCAN+rVV10 is typically 20 to 30% too narrow, by our tests."], "structure": {"cell": {"a": 4.212, "c": 20.676}, "sites": [["Sr", "3a", 0, 0, 0], ["Ca", "3a", 0, 0, 0.4944], ["Se", "3a", 0, 0, 0.2425], ["S", "3a", 0, 0, 0.7513]], "relaxed_in": "r²SCAN+rVV10", "starting_structure": "a calculated one from the Alexandria database"}, "values": {"electron_mass_mₑ": 0.41, "electron_density_of_states_mass_mₑ": 1.0, "effective_density_of_conduction_states_at_300_K_per_cm3": 2.6e+19, "conduction_bottom_at": "zone-boundary point k = (0, 0.5, 1)", "distance_to_the_next_conduction_band_eV": 2.6, "hole_mass_mₑ": 0.84, "hole_masses_by_direction_mₑ": {"in the ab plane": 0.78, "along c": 1.0}, "hole_density_of_states_mass_mₑ": 1.3, "effective_density_of_valence_states_at_300_K_per_cm3": 3.8e+19, "valence_top_at": "Γ", "distance_to_the_next_valence_band_eV": 0.0}, "ground_state": {"method": "r²SCAN+rVV10", "program": "dft", "energy_above_hull_meV_per_atom": 30, "magnetic_order": "none"}, "notes_on_the_results": {"notes": ["Two bands meet at the valence top."]}, "run_times": {"this_property": ["r²SCAN+rVV10 single point with band energies, 6 runs (4 atoms, 108 k-points): from 10 s (bands at 58 k-points) to 20 s (bands at 320 k-points) on 4 vCPUs (AMD EPYC), summing to 94 s.", "BoltzTraP2, band interpolation and Boltzmann transport (4 atoms, 4 bands, 734 irreducible k-points): 30 s on 4 vCPUs (Intel Xeon).", "Together these used 8.3 vCPU-minutes."]}}